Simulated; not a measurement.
{"formula": "Mg2ZnMnO4", "space_group": "I-42m", "property": "band gap", "method": {"name": "HSE06, without phonons or spin–orbit coupling", "program": "dft", "known_error": "In our tests on eight chalcogenides of divalent manganese, HSE06 missed the measured gap by 0.3 eV on average, and was about 1 eV too narrow in the one oxide."}, "notes": ["Whether the gap is direct is judged in the zone of the magnetic cell, which is twice as large as the crystal's primitive cell and folds its bands.", "Excitations within a partly filled d shell can absorb light far below this gap.", "The remaining notes are on the crystal's structure and ground state.", "r²SCAN+U can choose the wrong magnetic order, or give one to a crystal that really has none."], "values": {"band_gap_eV": 2.67, "gap_type": "direct", "least_direct_gap_eV": 2.67, "sizes_of_the_largest_moments_within_atomic_spheres_μB": {"Mn": 4.05}}, "structure": {"cell": {"a": 4.617, "c": 9.164}, "sites": [["Mg", "4d", 0, 0.5, 0.25], ["Zn", "2a", 0, 0, 0], ["Mn", "2b", 0, 0, 0.5], ["O", "8i", 0.2429, 0.2429, 0.1294]], "relaxed_in": "r²SCAN+U (U = 1.7 eV on Mn)", "starting_structure": "a calculated one from the Alexandria database"}, "ground_state": {"method": "r²SCAN+U", "program": "dft", "energy_above_hull_meV_per_atom": 82, "band_gap_eV": 1.76, "magnetic_order": "antiferromagnetic"}, "run_times": {"this_property": ["HSE06 single point with band energies (16 atoms, 48 k-points, bands at 4 k-points, spin-polarised): 37 s on 16 vCPUs (AMD EPYC)."]}}